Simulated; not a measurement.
{"formula": "Sr4AsNTe", "space_group": "Cmcm", "property": "phonon spectrum", "method": {"name": "harmonic phonons by finite displacements in r²SCAN+rVV10", "program": "Our DFT code for the forces and phonopy 4.13 for the interpolation, with our own scripts for the force constants and sums", "known_error": "In our tests of r²SCAN, 11 of 136 crystals with a measured structure had an imaginary mode, and in 7 crystals whose lowest mode was at 20i to 73i cm⁻¹, VASP's lay within 9 cm⁻¹ of it."}, "notes": ["The force constants are from frozen waves at 6 distinct wavevectors, on a superlattice that is at least 14 Å across.", "The LO–TO splitting is from Born charges and ε∞ found by perturbation theory in our DFT code with r²SCAN.", "The zone's boundary is listed only where a wave doubles the cell.", "The dispersion's lines are in the reciprocal axes of the conventional cell, and run from Γ up to the wave that doubles the primitive cell. A point with * is interpolated, which is least sure for the lowest branches, and can make a real mode imaginary. At ζ = 0 the longitudinal modes have their shift for that direction.", "A negative frequency is an imaginary one.", "Wavevectors q are in the reciprocal axes of the conventional cell. After ≡ comes the shortest equivalent one.", "The values leave out spin–orbit coupling.", "The remaining notes are on the crystal's structure and ground state.", "Without spin–orbit coupling, a narrow gap in r²SCAN+rVV10 of a compound of Sb, Te, Hg or Tl can be too wide as well as too narrow."], "caution": "Some of these results are doubtful; see the notes after them.", "values": {"has_imaginary_modes": true, "most_imaginary_frequency_cm-1": -13, "most_imaginary_at": "q = (1, 0, 0) ≡ (0, 1, 0)", "highest_frequency_cm-1": 472, "optical_frequencies_at_gamma_cm-1": [-6, 22, 37, 58, 64, 73, 74, 74, 75, 78, 88, 90, 90, 92, 94, 95, 95, 98, 99, 106, 107, 121, 121, 127, 128, 134, 148, 150, 153, 163, 166, 167, 236, 275, 281, 342, 344, 461, 463], "frequencies_at_zone_boundary_cm-1": {"q = (1, 0, 0) ≡ (0, 1, 0)": [-13, 24, 33, 37, 45, 47, 60, 68, 68, 80, 81, 82, 82, 86, 87, 90, 92, 92, 92, 93, 95, 96, 99, 105, 112, 124, 125, 132, 139, 148, 156, 162, 167, 168, 170, 236, 282, 333, 342, 345, 462, 462], "q = (1/2, 1/2, 0)": [28, 34, 40, 45, 58, 59, 62, 69, 75, 77, 80, 81, 82, 84, 84, 86, 88, 93, 96, 100, 105, 110, 114, 115, 121, 121, 126, 131, 140, 148, 153, 159, 161, 161, 202, 203, 268, 275, 408, 408, 433, 436], "q = (1, 0, 1/2) ≡ (0, 1, 1/2)": [30, 30, 40, 40, 61, 61, 62, 62, 79, 79, 81, 81, 85, 85, 86, 86, 95, 95, 98, 98, 107, 107, 113, 113, 121, 121, 130, 130, 145, 145, 151, 151, 160, 160, 203, 203, 278, 278, 407, 407, 433, 433], "q = (0, 0, 1/2)": [35, 35, 41, 41, 57, 57, 63, 63, 76, 76, 80, 80, 83, 83, 84, 84, 92, 92, 95, 95, 103, 103, 116, 116, 123, 123, 132, 132, 147, 147, 154, 154, 160, 160, 204, 204, 264, 264, 406, 406, 440, 440], "q = (1/2, 1/2, 1/2)": [38, 38, 50, 50, 66, 66, 68, 68, 71, 71, 80, 80, 84, 84, 86, 86, 99, 99, 103, 103, 105, 105, 116, 116, 127, 127, 131, 131, 143, 143, 152, 152, 158, 158, 206, 206, 260, 260, 358, 358, 472, 472]}, "dispersion_cm-1": {"(ζ, 0, 0)": {"ζ = 0": [-6, 0, 0, 0, 30, 37, 58, 64, 73, 74, 74, 75, 83, 88, 89, 92, 94, 95, 95, 96, 99, 106, 107, 116, 121, 121, 128, 134, 136, 148, 150, 153, 163, 167, 171, 236, 275, 281, 344, 408, 461, 463], "ζ = 1/2*": [28, 34, 39, 46, 57, 59, 65, 70, 76, 76, 77, 82, 82, 85, 85, 87, 88, 95, 96, 97, 103, 111, 112, 116, 118, 126, 131, 132, 139, 144, 154, 158, 161, 161, 202, 203, 267, 277, 408, 408, 430, 439], "ζ = 1": [-13, 24, 33, 37, 45, 47, 60, 68, 68, 80, 81, 82, 82, 86, 87, 90, 92, 92, 92, 93, 95, 96, 99, 105, 112, 124, 125, 132, 139, 148, 156, 162, 167, 168, 170, 236, 282, 333, 342, 345, 462, 462]}, "(0, ζ, 0)": {"ζ = 0": [-6, 0, 0, 0, 22, 37, 58, 64, 73, 74, 74, 78, 87, 88, 89, 90, 92, 94, 95, 95, 98, 99, 106, 107, 121, 121, 127, 134, 147, 148, 150, 161, 166, 167, 173, 237, 281, 339, 342, 344, 461, 463], "ζ = 1/2*": [11, 16, 22, 25, 37, 44, 59, 59, 71, 71, 77, 81, 88, 89, 89, 90, 92, 93, 94, 94, 97, 102, 102, 108, 112, 123, 126, 130, 145, 148, 152, 161, 166, 168, 172, 236, 282, 336, 342, 344, 461, 463], "ζ = 1": [-13, 24, 33, 37, 45, 47, 60, 68, 68, 80, 81, 82, 82, 86, 87, 90, 92, 92, 92, 93, 95, 96, 99, 105, 112, 124, 125, 132, 139, 148, 156, 162, 167, 168, 170, 236, 282, 333, 342, 345, 462, 462]}, "(0, 0, ζ)": {"ζ = 0": [0, 0, 0, 20, 22, 37, 58, 64, 73, 74, 75, 78, 80, 88, 89, 90, 94, 95, 95, 98, 99, 106, 107, 116, 121, 127, 128, 129, 134, 148, 150, 153, 163, 166, 173, 236, 275, 281, 342, 410, 461, 463], "ζ = 1/4*": [24, 26, 33, 34, 39, 48, 61, 65, 69, 76, 78, 79, 84, 85, 86, 89, 92, 94, 96, 96, 103, 104, 105, 121, 122, 124, 130, 132, 138, 148, 152, 152, 161, 166, 182, 227, 269, 274, 361, 419, 445, 457], "ζ = 1/2": [35, 35, 41, 41, 57, 57, 63, 63, 76, 76, 80, 80, 83, 83, 84, 84, 92, 92, 95, 95, 103, 103, 116, 116, 123, 123, 132, 132, 147, 147, 154, 154, 160, 160, 204, 204, 264, 264, 406, 406, 440, 440]}}, "density_of_states": {"bin_width_cm-1": 25, "percent_of_modes": [1, 9, 12, 25, 13, 11, 9, 2, 2, 1, 3, 1, 0, 0, 2, 1, 1, 2, 3], "percent_imaginary": "<0.1"}, "mean_frequency_cm-1": null, "zero_point_energy_meV_per_atom": null, "vibrational_entropy_J_per_K_mol_atoms": null, "isochoric_heat_capacity_J_per_K_mol_atoms": null}, "structure": {"cell": {"a": 7.087, "b": 16.415, "c": 7.089}, "sites": [["Sr", "4c", 0, 0.0802, 0.25], ["Sr", "4c", 0, 0.4059, 0.25], ["Sr", "8d", 0.25, 0.25, 0], ["As", "4c", 0, 0.8861, 0.25], ["N", "4c", 0, 0.2529, 0.25], ["Te", "4c", 0, 0.6067, 0.25]], "relaxed_in": "r²SCAN+rVV10", "starting_structure": "a calculated one from the Alexandria database"}, "ground_state": {"method": "r²SCAN+rVV10", "program": "our DFT code", "energy_above_hull_meV_per_atom": 13, "magnetic_order": "none"}, "notes_on_the_results": {"notes": ["There are imaginary modes at 2 of the 6 wavevectors that were calculated. The lowest calculated mode is 13i cm⁻¹ at the zone-boundary point q = (1, 0, 0) ≡ (0, 1, 0). It has 93% of its kinetic energy on Sr. Sr moves furthest. So the crystal would probably distort at 0 K, unless zero-point motion prevents it. Heat can make such a structure stable, which harmonic phonons can't show.", "The optical frequencies at Γ are without the shift of the longitudinal modes, which takes none above the highest.", "The sums over the modes don't count as values, since they need every mode to be real. With every imaginary mode taken as a real one of the same size, the sums over the zone give a mean frequency of 140 cm⁻¹, a zero-point energy of 26.1 meV per atom, and at 298 K an entropy of 41.0 and a heat capacity of 23.6 J/(K·mol of atoms). The lowest gap in the spectrum runs from 237 to 259 cm⁻¹."]}, "run_times": {"this_property": ["Our DFT code, r²SCAN+rVV10 single point, 63 runs: from 18 s (14 atoms, 128 k-points) to 79 s (28 atoms, 64 k-points) on 16 vCPUs (AMD EPYC), summing to 50 min.", "Our DFT code, r²SCAN DFPT permittivity and Born charges with their ground state (14 atoms, 120 k-points, further k-points of its own for the field's response): 2.1 min on 16 vCPUs (AMD EPYC).", "phonopy, phonon spectrum and thermal properties from given force constants (14 atoms): 3 s on 4 vCPUs (AMD EPYC).", "phonopy, phonon density of states from given force constants (14 atoms): 2 s on 4 vCPUs (AMD EPYC).", "phonopy, phonon dispersion from given force constants (14 atoms): 1 s on 4 vCPUs (AMD EPYC).", "Together these used 14 vCPU-hours."]}}